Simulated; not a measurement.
{"formula": "NaTiF4", "space_group": "Pbcn", "property": "magnetic ground state among collinear orders", "method": {"name": "r²SCAN+U (U = 1.4 eV on Ti)", "program": "dft", "known_error": "On oxides and halides with a U in our tests, it told rightly whether a magnet has a net moment or is an antiferromagnet in 158 of 184, missed measured ordered moments by 0.3 μB on average, and gave an order to 10 of 11 that really have none. Its competing phases and elements may have used one too. Put on one zero, their energies agreed within 0.13 meV per atom in nine of ten, but about one magnetic run in fifty ended in another state."}, "notes": ["The moments are spins alone, and a site's is that within a sphere whose radius is about 0.4 of its atom's shortest bond.", "In our tests on five chlorides and bromides, the gap in r²SCAN with a U was up to 1.5 eV too narrow. We have tested no fluoride, whose gap may be several eV too narrow.", "A U can give moments to a compound with one d electron that really has none, as it does the metal SrVO₃, and VO₂, whose ions really pair."], "caution": "Some of these results are doubtful; see the notes after them.", "structure": {"cell": {"a": 4.961, "b": 5.801, "c": 11.009}, "sites": [["Na", "4a", 0, 0, 0], ["Ti", "4c", 0, 0.3334, 0.25], ["F", "8d", 0.1794, 0.3097, 0.0991], ["F", "8d", 0.2447, 0.0757, 0.3159]], "relaxed_in": "r²SCAN+U (U = 1.4 eV on Ti)", "starting_structure": "a measured one from the Crystallography Open Database"}, "values": {"magnetic_order": "antiferromagnetic", "kind_of_order_is_decided_in_this_method": true, "net_moment_μB_per_formula_unit": 0.0, "site_moments_μB": {"Ti": [0.69, -0.69]}, "list_of_orders": [{"order": "spins opposed in all of the Ti–Ti pairs at 3.82 Å, none at 5.80 Å and half at 5.83 Å", "energy_meV_per_magnetic_atom": -5.5}, {"order": "the ground state's order (spins opposed in all of the Ti–Ti pairs at 3.82 Å, none at 5.80 Å and all at 5.83 Å)", "energy_meV_per_magnetic_atom": -5.5}, {"order": "spins opposed in all of the Ti–Ti pairs at 3.82 Å, none at 5.80 Å and none at 5.83 Å", "energy_meV_per_magnetic_atom": -5.5}, {"order": "spins opposed in half of the Ti–Ti pairs at 3.82 Å, all at 5.80 Å and all at 5.83 Å", "energy_meV_per_magnetic_atom": -2.8}, {"order": "parallel spins", "energy_meV_per_magnetic_atom": 0}]}, "ground_state": {"method": "r²SCAN+U", "program": "dft", "energy_above_hull_meV_per_atom": 0}, "notes_on_the_results": {"notes": ["By their coarse meshes of k-points, the list's energies can be several meV off.", "Spins are opposed in all of the Ti–Ti pairs at 3.82 Å and in none at 4.96 Å. The spins form alternating (101) layers, 2.3 Å apart.", "This is the lowest state found from 16 collinear starts. The list's distances and energies, per Ti, are from rougher runs with fewer k-points, on the structure relaxed from parallel spins. With the full k-points, and relaxed only where that promised a gain, this state lies 5.5 meV per Ti below parallel spins. Relaxing this order promised next to no gain, so its structure is the one to which the parallel start relaxed. The list leaves out further states, from −2.8 up.", "The electrons with a U may settle in several states, and this is the lowest that a search found in this cell."]}}